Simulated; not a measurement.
{"formula": "Ag2MnGeS4", "space_group": "I-42m", "property": "refractive index and optical absorption", "method": {"name": "r²SCAN by independent particles, moved to HSE06's gap, without excitons, local fields, phonons or spin–orbit coupling", "program": "dft", "known_error": "We have no test on magnets, and in our tests on 54 other crystals with direct gaps over 1.2 eV, it missed the refractive index measured below the gap by 3% on average."}, "notes": ["In a magnet one shift for all transitions is crude, and those within an ion's own shell, which colour many such crystals, are missing.", "The onsets share the error of HSE06's gap. In our tests on eight chalcogenides of divalent manganese, HSE06 missed the measured gap by 0.3 eV on average, and was about 1 eV too narrow in the one oxide.", "The remaining notes are on the crystal's structure and ground state.", "r²SCAN can choose the wrong magnetic order, or give one to a crystal that really has none."], "caution": "Some of these results are doubtful; see the notes after them.", "values": {"refractive_index_at_long_wavelengths": 2.48, "electronic_permittivity": 6.13, "refractive_index_at_589_nm": 2.77, "refractive_index_at_589_nm_by_polarisation": {"across c": 2.74, "along c": 2.84}, "birefringence_at_long_wavelengths": 0.082, "birefringence_at_589_nm": 0.103, "abbe_number": null, "onset_of_direct_absorption_at_1_per_μm_eV": 1.97, "onset_above_band_gap_eV": 0.03, "onset_of_direct_absorption_at_10_per_μm_eV": 2.94, "direct_absorption_at_589_nm_per_μm": 3.1, "efficiency_of_an_ideal_solar_cell_0.5_μm_thick_by_direct_absorption_percent": 22.8}, "structure": {"cell": {"a": 5.475, "c": 11.79}, "sites": [["Ag", "4d", 0, 0.5, 0.25], ["Mn", "2a", 0, 0, 0], ["Ge", "2b", 0, 0, 0.5], ["S", "8i", 0.2346, 0.2346, 0.3892]], "relaxed_in": "r²SCAN", "starting_structure": "a calculated one from the Alexandria database"}, "ground_state": {"method": "r²SCAN", "program": "dft", "energy_above_hull_meV_per_atom": 22, "magnetic_order": "antiferromagnetic"}, "notes_on_the_results": {"notes": ["Every transition is moved up by 0.75 eV, which makes the least direct gap 1.94 eV, as in HSE06. That is also its band gap.", "The transition across r²SCAN's least direct gap is allowed: its Kane energy 2|p|²/m is 1.95 eV, as a mean over polarisations (2.9 across c and 0.06 along c). That is summed over the 2 transitions within about 0.03 eV of the lowest.", "Some polarisation reaches 1 per μm at 1.95 eV, and at 2.07 eV all of them do, a spread of 0.13 eV. By axis, it is first reached at 1.95 eV across c and 2.07 eV along c.", "Up to 9 eV, the mean ε₂, smoothed by 0.1 eV, has peaks of 5.9 at 5.3 eV and 7.9 at 7.9 eV.", "Light of 589 nm lies above the direct gap, so the index there is the real part of a complex one, which we haven't tested and which can change fast with the wavelength. The mean index rises by 0.0466 from 656 to 486 nm, for an Abbe number of 38.0, which doesn't count, since the crystal absorbs at or near those wavelengths.", "Sunlight (AM1.5G) offers 16.0 mA/cm² above the band gap of 1.94 eV, of which a film 500 nm thick on a mirror, with no reflection at its front, absorbs 15.1. With only the radiative loss of a perfect absorber with that gap, a film's efficiency would be 22.8%.", "The order of its spins splits polarisations that the given structure makes alike, so the spread of the onsets is unsure, and the birefringence may owe something to that order.", "The remaining notes are on the crystal's structure and ground state.", "The crystal lies 22 meV per atom above another structure of this formula, one built by analogy with a form of Li₂MnGeS₄, in space group Pna2_1.", "Without a U, the gap in r²SCAN of a compound with moments on an open d shell can be several times too narrow."]}, "run_times": {"this_property": ["HSE06 single point with band energies (16 atoms, 25 k-points, bands at 5 k-points, spin-polarised): 55 s on 16 vCPUs (AMD EPYC).", "r²SCAN single point with independent-particle optics (16 atoms, 128 k-points, 64-point k-mesh for the optics, 168 bands, k·p interpolation between the k-points, spin-polarised): 52 s on 16 vCPUs (AMD EPYC).", "r²SCAN single point with independent-particle optics (16 atoms, 128 k-points, 1 k-point for the optics, 34 empty bands, spin-polarised): 41 s on 16 vCPUs (AMD EPYC).", "Together these used 39 vCPU-minutes."]}}